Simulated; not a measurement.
{"formula": "MnH2Te2", "space_group": "C2/m", "property": "plasma frequency and Fermi velocity", "method": {"name": "r²SCAN+rVV10", "program": "The DFT code and BoltzTraP2 26.3.1", "known_error": "In our tests on 28 metals, its plasma frequencies missed the measured ones by 13% in the median and were mostly too high, most of all in the magnets Fe and FeSn, at 1.7 and 2.6 times the measured."}, "notes": ["BoltzTraP2 interpolated the bands from 1313 irreducible k-points. The sums over the Fermi surface are at 300 K, without spin–orbit coupling. The plasma frequency is Drude's, unscreened. All electrons are taken to have one mean free path λ, which isn't calculated. Correlations that make electrons heavier are left out.", "These are the figures of the magnetic order that is given, and can change much with that order.", "The remaining notes are on the crystal's structure and ground state.", "r²SCAN+rVV10 can give a metal moments that are too large, or that the real one lacks, and can choose the wrong order."], "caution": "The crystal's structure or ground state is in some doubt; see the notes after the results.", "values": {"plasma_frequency_eV": 2.8, "rms_fermi_velocity_1e5_m_per_s": 5.51, "resistivity_times_mean_free_path_1e-16_ohm_m2": 38.6, "lowest_plasma_frequency_eV": 0.22, "highest_plasma_frequency_eV": 3.44, "resistivity_times_mean_free_path_along_best_axis_1e-16_ohm_m2": 25.6, "resistivity_times_mean_free_path_along_worst_axis_1e-16_ohm_m2": null, "spin_polarisation_of_current_percent": 61}, "structure": {"cell": {"a": 6.543, "b": 3.801, "c": 9.179, "beta": 90.88}, "sites": [["Mn", "2a", 0, 0, 0], ["H", "4i", 0.0433, 0, 0.5269], ["Te", "4i", 0.331, 0, 0.8284]], "relaxed_in": "r²SCAN+rVV10", "starting_structure": "a calculated one from the Alexandria database"}, "ground_state": {"method": "r²SCAN+rVV10", "program": "dft", "energy_above_hull_meV_per_atom": 42, "magnetic_order": "ferromagnetic", "kind_of_order_is_decided_in_this_method": false}, "notes_on_the_results": {"notes": ["The plasma frequency is 3.44 eV along a, 3.42 along b and 0.22 along c, with a root mean square of 2.80.", "The resistivity times λ is 25.6 × 10⁻¹⁶ Ω m² along a, 26.2 along b and 2400 along c, with a harmonic mean of 38.6. A product of over 999 isn't given as a value, since it is only rough, and the k-mesh's noise can make it far too low.", "The mean plasma frequency is 2.51 eV for the majority spin and 1.24 eV for the minority spin, which add in squares. In these sums the two spins have 0.20 and 0.03 states per eV and atom, with root-mean-square velocities of 5.25 and 7.13 × 10⁵ m/s. With one relaxation time, the current's spin polarisation is 61%, in favour of the majority spin.", "The remaining notes are on the crystal's structure and ground state.", "The magnetic order is undecided, since the lowest states are too close to rank with confidence."]}, "run_times": {"this_property": ["r²SCAN+rVV10 single point with band energies, 5 runs (5 atoms, 800 k-points, spin-polarised): from 12 s (bands at 468 k-points) to 28 s (bands at 1,313 k-points) on 16 vCPUs, summing to 81 s.", "BoltzTraP2, band interpolation and Boltzmann transport, 3 runs (5 atoms, 6 bands): from 6 s (189 irreducible k-points) to 9 s (1,313 irreducible k-points) on 4 vCPUs (AMD EPYC), summing to 22 s.", "Together these used 23 vCPU-minutes."]}}